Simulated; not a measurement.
{"formula": "YNiGe3", "space_group": "Cmmm", "property": "sound speeds, the Debye temperature, and rough estimates of the thermal conductivity", "method": {"name": "Christoffel's equation for sound, starting from the crystal as relaxed in MS2", "program": "VASP 6.6.1", "run_in": "MS2", "by_quantity": ["Debye temperature, longitudinal speed of sound, transverse speed of sound: MS2, from the elastic constants"], "in_general": "The elastic constants, from strained cells in the ground state's own method, give the speeds and the Debye temperature. Cahill's model gives the conductivity of a glass, and Slack's formula a rough one for the crystal, with no scattering calculated and the anharmonicity guessed from Poisson's ratio. In our test on 51 measured crystals, with r²SCAN's elastic constants, Slack's was typically off by a factor of 2.6, either way. The ground state's own program gives the stresses. Our own scripts fit the elastic constants to them, and apply the published formulas."}, "caution": "Some of these results are doubtful; see the notes after them.", "structure": {"cell": {"a": 4.053, "b": 21.373, "c": 4.047}, "sites": [["Y", "4i", 0, 0.1691, 0], ["Ni", "4j", 0, 0.39, 0.5], ["Ge", "4i", 0, 0.4428, 0], ["Ge", "4j", 0, 0.0574, 0.5], ["Ge", "4j", 0, 0.2835, 0.5]], "relaxed_in": "MS2", "starting_structure": "a calculated one from the Materials Project"}, "values": {"longitudinal_sound_speed_of_a_polycrystal_in_km/s": 5.43, "shear_sound_speed_of_a_polycrystal_in_km/s": 3.23, "Debye_mean_of_the_sound_speeds_in_km/s": 3.56, "highest_sound_speed_in_any_direction_in_km/s": 6.21, "lowest_sound_speed_in_any_direction_in_km/s": 2.97, "acoustic_impedance_of_a_polycrystal_in_MRayl": 37.6, "Debye_temperature_from_the_elastic_constants_in_K": 408, "least_lattice_thermal_conductivity_at_300_K_by_Cahill's_model_in_W/(m_K)": 0.88, "lattice_thermal_conductivity_at_300_K_by_Slack's_formula_in_W/(m_K)": null}, "notes_on_the_results": {"notes": ["Sound, from the elastic constants by VASP's MS2: in a polycrystal 5.43 km/s lengthwise and 3.23 in shear, from a bulk modulus of 108 GPa, a shear modulus of 72.2 GPa and a density of 6.93 g/cm³. Its acoustic impedance is 37.6 MRayl.", "The three waves' speeds in km/s are 5.37, 3.32 and 3.06 along a; 6.21, 3.32 and 2.97 along b; 5.22, 3.06 and 2.97 along c. Over all directions they range from 2.97 to 6.21.", "Debye temperature: 408 K, from a mean speed of 3.56 km/s, which is over the single crystal's directions and weights the slowest waves most.", "Cahill's model gives 0.88 W/(m K) at 300 K for the conductivity that its lattice would have as a glass, which is roughly the least that it could have.", "In MS2 it is a metal, whose electrons carry and scatter heat, so Slack's estimate is left out.", "A strain moves atoms by up to 0.09 Å, so a constant may depend on the strain's size."]}, "run_times": {"this_calculation": ["The learned potential PET-OMat, finite-difference Hessian to precondition DFT's relaxation, 7 runs (10 atoms): 9 to 11 s each on 4 vCPUs, summing to 68 s.", "VASP, MS2 relaxation in a fixed cell for the elastic constants, 7 runs (10 atoms, 14×14×14 k-mesh): from 40 min (2 steps) to 5.7 h (10 steps) on 32 vCPUs, summing to 19 h.", "VASP, MS2 single point for the elastic constants (10 atoms, 14×14×14 k-mesh): 35 min on 16 vCPUs (AMD EPYC).", "Together these used 620 vCPU-hours."]}}